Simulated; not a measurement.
{"formula": "LaAcS3", "space_group": "Pnma", "property": "electric field gradients and quadrupole couplings", "method": {"name": "r²SCAN+rVV10", "program": "dft", "known_error": "In our tests on 74 crystals, 83 quadrupole couplings of various elements lay typically 10% from the measured ones, and within 25% four times in five, though small ones can be far off."}, "notes": ["The gradients are for atoms at rest. Vzz is the tensor's principal value of largest size. A coupling is the size of eQVzz/h, for the isotope's tabulated quadrupole moment Q (Stone, IAEA, INDC(NDS)-0833, 2021). A site's number counts its element's sites in the structure's order.", "We haven't compared a gradient at Ac with measurement, so the known error doesn't cover it.", "The values leave out spin–orbit coupling.", "The remaining notes are on the crystal's structure and ground state.", "The gap in r²SCAN+rVV10 is typically 20 to 30% too narrow, by our tests."], "caution": "Some of these results are doubtful; see the notes after them.", "values": {"sites": {"La": {"Vzz_1e21_V_per_m2": -4.32, "asymmetry": 0.83, "Vzz_axis": "at 51° to its shortest bond (to S)", "isotope": "139La", "quadrupole_coupling_size_MHz": 21.5, "highest_NQR_line_MHz": 4.26}, "Ac": {"Vzz_1e21_V_per_m2": -17.3, "asymmetry": 0.49}, "S1": {"Vzz_1e21_V_per_m2": 1.9, "asymmetry": 0.81, "isotope": "33S", "quadrupole_coupling_size_MHz": 3.19, "highest_NQR_line_MHz": 1.76}, "S2": {"Vzz_1e21_V_per_m2": 3.04, "asymmetry": 0.48, "isotope": "33S", "quadrupole_coupling_size_MHz": 5.1, "highest_NQR_line_MHz": 2.65}, "S3": {"Vzz_1e21_V_per_m2": -3.22, "asymmetry": 0.29, "isotope": "33S", "quadrupole_coupling_size_MHz": 5.4, "highest_NQR_line_MHz": 2.74}}}, "structure": {"cell": {"a": 7.695, "b": 4.25, "c": 16.083}, "sites": [["La", "4c", 0.2332, 0.25, 0.0446], ["Ac", "4c", 0.3537, 0.25, 0.7989], ["S", "4c", 0.1296, 0.25, 0.4383], ["S", "4c", 0.3536, 0.25, 0.2171], ["S", "4c", 0.4875, 0.25, 0.6073]], "relaxed_in": "r²SCAN+rVV10", "starting_structure": "a calculated one from the Alexandria database"}, "ground_state": {"method": "r²SCAN+rVV10", "program": "dft", "energy_above_hull_meV_per_atom": 0, "magnetic_order": "none"}, "notes_on_the_results": {"notes": ["Where the asymmetry is near 1, Vzz's sign and axis say little."]}, "run_times": {"this_property": ["r²SCAN+rVV10 single point with electric field gradients (20 atoms, 80 k-points): 9 s on 16 vCPUs (AMD EPYC)."]}}